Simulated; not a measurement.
{"material": "amorphous SiO₂/largely crystalline HfO₂ with an oxide layer of 50% Al and 50% In", "family": "dipole layers between amorphous silica and largely crystalline hafnia", "design": {"dopant": "Al", "codopant": "In", "share": 50}, "added_cations_1e14_per_cm2": {"Al": 3.63, "In": 3.63}, "method": "Learned potentials made this structure. NEP89 quenched the two films, and PET-MAD relaxed them, and then, with every mass set to 25 u, melted the middle of the stack at 5000 K, held it at 3200 K for 4.5 ps, cooled it to 1400 K in 9 ps and then to 100 K, and relaxed it. r²SCAN at 500 eV (PAW, Γ point, dipole correction) then relaxed it for up to 12 steps, towards 0.12 eV/Å. Atoms tagged 0 stayed where the potentials put them, and those tagged 2 moved as one body. The undoped stacks' and crystalline oxides' values were calculated beforehand in the DFT code, with the same PAW files. A threshold shift is the vacuum step of a blank, which is the same stack with a layer of HfO₂, less this stack's.", "check_against_measurements": "This method missed its check: for six elements, differences between mean shifts were 0.32 V off, where 0.25 was allowed and predicting no change gives 0.44. That supports a large change's direction, and not its size. The other quantities are unchecked. Measured with Al alone, in other stacks: +40 mV for each 10¹⁴/cm² (Suarez-Segovia et al., IEEE Electron Device Letters), and +0.12 V for 0.56 nm of its oxide (Zheng et al., IEEE Transactions on Electron Devices, 2022). No measured shift was compared for In.", "limits": "There is no silicon channel, gate metal or fixed charge, and the layer was put at the interface by hand. The potentials have no explicit long-range electrostatics. PET-MAD's energies favour large dipoles more than r²SCAN's do, so it probably exaggerates differences between layers. The slab's free faces can set its gap. The melt's height is fixed by an assumed volume for each oxide, which the added thickness mostly repeats.", "note": "This is one small glass. Its step scatters from glass to glass by 0.6 to 1.2 V, depending on the layer, so only the mean of many is a prediction. A state's shares are as the DFT code divides it among the atoms, and another division would give other shares.", "zero_of_the_shifts": "The blank only adds HfO₂ to HfO₂, which should shift nothing, yet its vacuum step lies 0.26 ± 0.05 V from that of the stack with no layer, for an unknown cause. So the zero of these shifts is unsure by about that much, and those from the blank were mostly more negative than the measured ones.", "threshold_shift_of_all_cells_V": {"mean": 0.037, "standard_error": 0.075, "cells": 128, "mean_from_the_stack_with_no_layer": 0.302}, "r2SCAN": {"vacuum_step_hafnia_less_silica_eV": -1.871, "slab_gap_eV": 3.385, "highest_filled_state_shares": {"O": 0.95, "Si": 0.02, "Hf": 0.02, "Al": 0.0, "In": 0.01}, "lowest_empty_state_shares": {"O": 0.54, "Si": 0.03, "Hf": 0.08, "Al": 0.02, "In": 0.33}, "threshold_shift_V": 0.194, "largest_force_left_eV_per_angstrom": 0.066, "dopants": {"Al": {"effective_coordination_number": 3.99, "oxygen_bond_angstrom": 1.78, "share_of_its_oxygens_on_Si": 0.5, "share_of_its_oxygens_on_Hf": 0.5}, "In": {"effective_coordination_number": 4.58, "oxygen_bond_angstrom": 2.121, "share_of_its_oxygens_on_Si": 0.67, "share_of_its_oxygens_on_Hf": 0.44}}, "Si_O_Si_bridges": 39, "oxygens_on_one_Si": 18, "O_O_bonds": 0}, "structure_from_the_learned_potentials": {"cell_angstrom": [10.5, 10.5, 29.0], "elements": "O O O O Si O O Si Si Si O O Si O O O O Si Si O O O O O Si Si O Si O O O O O Si Si Si O Si Si Si Si O O O O O O Si O O O O O O O O O O Si Si Si O O Si O O Si O O O Si O O O Hf O O Hf O O O Hf O O Hf O Hf Hf O O O O Hf Hf Hf O O O Hf Hf O O O O O O O Hf Hf Hf Hf O O Hf Hf O O O O Hf O O Hf Hf O Hf O Hf O O O Hf O O O O O O Hf O O O O O Al O O O O Al O In O In In O Al O Al O O In O O", "tags": "01001011111001110110111010011010100000000111001001101010000100000110111021211212122221222112111221122222221111111222111112112112121212122222121111111111111111111111", "positions_angstrom": [[6.782, 2.084, 7.593], [9.536, 8.089, 11.022], [2.41, 1.189, 8.39], [6.141, 0.869, 5.354], [2.074, 2.345, 14.434], [6.708, 7.78, 6.622], [4.396, 7.982, 11.648], [8.969, 2.216, 11.134], [10.32, 7.678, 12.439], [5.692, 6.975, 13.91], [8.965, 2.259, 17.457], [4.824, 8.987, 5.474], [7.979, 6.825, 7.04], [5.219, 2.643, 12.06], [4.878, 5.941, 10.096], [9.827, 6.258, 12.992], [10.348, 5.186, 8.275], [2.329, 0.597, 9.892], [8.468, 7.318, 10.007], [9.706, 1.882, 7.996], [1.325, 1.508, 10.746], [7.629, 1.86, 11.894], [6.9, 7.632, 10.404], [5.014, 4.557, 7.79], [4.757, 2.126, 10.587], [10.426, 5.354, 6.66], [1.465, 5.712, 6.208], [9.92, 4.666, 9.761], [2.041, 9.507, 9.514], [2.702, 5.34, 8.486], [0.764, 4.414, 10.617], [10.083, 3.88, 6.103], [9.956, 2.848, 12.316], [9.359, 0.531, 8.83], [7.016, 2.098, 5.98], [4.957, 0.007, 6.082], [5.346, 5.989, 5.532], [6.513, 0.741, 8.45], [1.21, 9.049, 8.114], [5.143, 7.518, 6.142], [9.977, 2.309, 6.449], [8.091, 5.578, 17.623], [6.471, 7.693, 17.668], [8.948, 3.353, 9.977], [9.336, 6.486, 6.164], [7.905, 10.429, 8.469], [3.738, 0.854, 10.679], [2.366, 6.455, 7.359], [0.948, 1.643, 6.114], [6.302, 6.51, 15.346], [6.004, 1.396, 9.831], [7.331, 5.355, 7.229], [0.896, 8.858, 15.831], [8.602, 1.874, 5.64], [4.055, 3.436, 9.881], [1.222, 7.476, 7.904], [6.362, 3.542, 5.58], [3.753, 7.246, 7.005], [2.174, 0.802, 6.794], [5.579, 6.999, 11.122], [5.979, 4.816, 6.51], [10.334, 9.829, 8.389], [5.356, 10.391, 7.679], [4.13, 4.898, 9.107], [1.809, 9.721, 6.766], [6.203, 6.328, 12.513], [6.576, 2.426, 12.974], [3.577, 0.885, 5.974], [9.366, 0.833, 10.405], [7.198, 3.766, 13.639], [9.904, 8.797, 15.21], [8.545, 7.534, 8.36], [7.597, 5.49, 21.82], [5.444, 9.967, 16.288], [2.345, 6.609, 22.117], [2.008, 6.875, 19.821], [3.932, 1.894, 18.167], [9.347, 1.357, 22.118], [8.901, 8.983, 18.941], [7.594, 8.016, 21.628], [9.207, 3.764, 19.769], [4.095, 4.025, 23.217], [4.087, 2.769, 21.634], [5.845, 7.982, 23.58], [2.344, 1.36, 22.118], [6.036, 8.588, 14.001], [5.847, 6.608, 22.112], [4.094, 9.274, 23.215], [2.348, 5.175, 23.646], [6.471, 3.942, 18.871], [3.295, 8.986, 14.254], [0.592, 8.015, 21.63], [4.333, 3.287, 19.487], [0.262, 7.958, 19.426], [0.03, 3.021, 16.385], [5.848, 5.174, 23.64], [0.593, 2.766, 21.635], [0.839, 1.554, 17.788], [7.95, 5.258, 19.609], [5.846, 1.358, 22.116], [9.346, 2.73, 23.588], [2.343, 7.982, 23.586], [5.845, 10.422, 23.643], [2.346, 10.424, 23.644], [4.095, 0.243, 21.824], [7.595, 2.766, 21.632], [0.708, 4.211, 17.913], [5.961, 5.581, 17.285], [7.002, 8.392, 19.492], [9.487, 0.216, 17.963], [5.228, 0.307, 18.123], [2.163, 3.104, 13.011], [0.55, 1.878, 14.862], [0.595, 9.271, 23.215], [7.596, 9.27, 23.213], [9.346, 10.42, 23.645], [5.444, 9.511, 19.552], [8.995, 9.915, 16.042], [2.938, 6.682, 16.609], [7.713, 2.238, 19.305], [5.81, 1.725, 19.951], [7.596, 0.241, 21.826], [2.194, 5.598, 18.35], [2.776, 8.644, 16.149], [9.344, 7.979, 23.583], [0.648, 2.867, 19.533], [9.461, 1.256, 19.893], [7.597, 4.024, 23.213], [9.046, 7.475, 15.707], [9.344, 5.173, 23.642], [9.738, 4.697, 15.548], [0.596, 4.022, 23.219], [0.785, 9.733, 18.673], [5.844, 2.733, 23.584], [9.265, 6.682, 20.056], [0.596, 0.239, 21.825], [0.597, 5.488, 21.826], [2.344, 2.733, 23.59], [9.347, 6.607, 22.113], [4.087, 8.018, 21.63], [7.34, 0.514, 18.225], [4.094, 5.492, 21.825], [2.379, 3.999, 19.72], [4.223, 5.13, 18.432], [3.111, 7.856, 12.83], [8.852, 5.777, 10.297], [4.029, 6.554, 13.881], [0.324, 6.757, 17.772], [2.119, 1.39, 20.015], [1.14, 3.01, 11.601], [3.224, 9.915, 17.658], [4.797, 0.033, 14.314], [2.123, 3.618, 15.573], [7.063, 8.618, 15.896], [3.518, 5.029, 15.201], [9.898, 8.82, 13.602], [2.099, 0.49, 18.505], [6.314, 6.525, 19.942], [9.53, 6.081, 16.685], [1.453, 7.701, 12.394], [6.296, 1.298, 14.073], [9.043, 4.515, 13.472], [5.18, 4.327, 16.07], [3.173, 1.24, 14.735]]}, "structure_after_r2SCAN": {"cell_angstrom": [10.5, 10.5, 29.0], "elements": "O O O O Si O O Si Si Si O O Si O O O O Si Si O O O O O Si Si O Si O O O O O Si Si Si O Si Si Si Si O O O O O O Si O O O O O O O O O O Si Si Si O O Si O O Si O O O Si O O O Hf O O Hf O O O Hf O O Hf O Hf Hf O O O O Hf Hf Hf O O O Hf Hf O O O O O O O Hf Hf Hf Hf O O Hf Hf O O O O Hf O O Hf Hf O Hf O Hf O O O Hf O O O O O O Hf O O O O O Al O O O O Al O In O In In O Al O Al O O In O O", "tags": "01001011111001110110111010011010100000000111001001101010000100000110111021211212122221222112111221122222221111111222111112112112121212122222121111111111111111111111", "positions_angstrom": [[6.782, 2.084, 7.593], [9.455, 8.114, 10.884], [2.41, 1.189, 8.39], [6.141, 0.869, 5.354], [1.825, 2.313, 14.491], [6.708, 7.78, 6.622], [4.326, 8.088, 11.44], [8.918, 2.197, 11.12], [10.232, 7.685, 12.266], [5.391, 6.908, 13.682], [8.413, 1.912, 17.145], [4.824, 8.987, 5.474], [7.979, 6.825, 7.04], [5.148, 2.602, 12.043], [4.85, 5.998, 9.996], [9.886, 6.224, 12.85], [10.348, 5.186, 8.275], [2.315, 0.615, 9.896], [8.392, 7.312, 9.956], [9.706, 1.882, 7.996], [1.38, 1.576, 10.797], [7.59, 1.814, 11.895], [6.846, 7.699, 10.316], [5.014, 4.557, 7.79], [4.733, 2.113, 10.559], [10.426, 5.354, 6.66], [1.465, 5.712, 6.208], [9.859, 4.671, 9.742], [2.017, 9.526, 9.528], [2.702, 5.34, 8.486], [0.694, 4.455, 10.621], [10.083, 3.88, 6.103], [9.895, 2.866, 12.276], [9.359, 0.531, 8.83], [7.016, 2.098, 5.98], [4.957, 0.007, 6.082], [5.346, 5.989, 5.532], [6.513, 0.741, 8.45], [1.21, 9.049, 8.114], [5.143, 7.518, 6.142], [9.977, 2.309, 6.449], [7.591, 5.261, 17.222], [5.986, 7.397, 17.381], [8.887, 3.35, 9.969], [9.336, 6.486, 6.164], [7.905, 10.429, 8.469], [3.74, 0.823, 10.659], [2.366, 6.455, 7.359], [0.948, 1.643, 6.114], [5.896, 6.356, 15.102], [5.998, 1.409, 9.821], [7.331, 5.355, 7.229], [0.596, 8.566, 15.584], [8.602, 1.874, 5.64], [4.041, 3.447, 9.89], [1.222, 7.476, 7.904], [6.362, 3.542, 5.58], [3.753, 7.246, 7.005], [2.174, 0.802, 6.794], [5.509, 7.083, 10.984], [5.979, 4.816, 6.51], [10.334, 9.829, 8.389], [5.356, 10.391, 7.679], [4.13, 4.898, 9.107], [1.809, 9.721, 6.766], [6.055, 6.302, 12.338], [6.488, 2.353, 12.957], [3.577, 0.885, 5.974], [9.392, 0.834, 10.404], [7.08, 3.719, 13.582], [9.592, 8.568, 14.981], [8.545, 7.534, 8.36], [7.045, 5.037, 21.456], [4.965, 9.678, 16.074], [1.793, 6.156, 21.752], [1.489, 6.386, 19.42], [3.329, 1.473, 17.872], [8.795, 0.904, 21.754], [8.433, 8.571, 18.592], [7.043, 7.563, 21.264], [8.621, 3.378, 19.479], [3.543, 3.572, 22.852], [3.535, 2.316, 21.269], [5.293, 7.528, 23.215], [1.793, 0.907, 21.754], [5.774, 8.504, 13.806], [5.295, 6.154, 21.747], [3.542, 8.821, 22.85], [1.796, 4.722, 23.282], [5.954, 3.556, 18.474], [3.039, 9.008, 13.977], [0.04, 7.562, 21.266], [3.782, 2.919, 19.115], [-0.2, 7.551, 19.066], [-0.54, 2.732, 16.111], [5.296, 4.72, 23.276], [0.041, 2.313, 21.271], [0.312, 1.217, 17.47], [7.416, 4.898, 19.189], [5.294, 0.905, 21.752], [8.794, 2.277, 23.224], [1.791, 7.529, 23.222], [5.293, 9.969, 23.279], [1.794, 9.971, 23.28], [3.543, -0.21, 21.46], [7.043, 2.313, 21.268], [0.024, 3.886, 17.672], [5.419, 5.273, 16.877], [6.529, 8.017, 19.197], [9.019, -0.148, 17.725], [4.702, -0.08, 17.944], [2.016, 3.336, 13.152], [0.323, 1.713, 14.642], [0.043, 8.818, 22.851], [7.044, 8.817, 22.849], [8.794, 9.967, 23.28], [4.975, 9.124, 19.36], [8.656, 9.675, 15.783], [2.584, 6.417, 16.21], [7.174, 1.88, 18.944], [5.256, 1.345, 19.575], [7.044, -0.212, 21.462], [1.681, 5.168, 17.868], [2.505, 8.383, 15.814], [8.793, 7.526, 23.218], [0.089, 2.502, 19.215], [8.923, 0.884, 19.576], [7.045, 3.571, 22.849], [8.663, 7.254, 15.383], [8.792, 4.72, 23.278], [9.396, 4.478, 15.243], [0.044, 3.569, 22.855], [0.298, 9.383, 18.396], [5.292, 2.28, 23.22], [8.759, 6.282, 19.678], [0.044, -0.214, 21.461], [0.046, 5.035, 21.462], [1.792, 2.28, 23.226], [8.796, 6.154, 21.749], [3.535, 7.565, 21.266], [6.844, 0.086, 17.95], [3.543, 5.039, 21.461], [1.852, 3.597, 19.302], [3.709, 4.71, 18.019], [2.972, 7.935, 12.534], [8.748, 5.76, 10.276], [3.736, 6.534, 13.523], [-0.121, 6.423, 17.377], [1.556, 1.003, 19.695], [1.08, 3.079, 11.622], [2.755, 9.512, 17.446], [4.564, 0.01, 14.146], [1.748, 3.528, 15.668], [6.701, 8.437, 15.718], [3.038, 4.846, 14.607], [9.668, 8.759, 13.394], [1.609, 0.16, 18.164], [5.784, 6.125, 19.585], [9.049, 5.817, 16.346], [1.332, 7.778, 12.117], [6.161, 1.201, 14.025], [8.828, 4.592, 13.179], [4.689, 4.146, 15.54], [2.997, 1.27, 14.617]]}, "run_times": ["melt and quench of 2 cells with the learned potential PET-MAD, 64 runs (164 atoms): 1,983 to 5,738 s each on 4 vCPUs (AMD EPYC, Intel Xeon).", "r²SCAN relaxation, 128 runs (164 atoms): 97 to 1,461 s each on 16 vCPUs (AMD EPYC, Intel Xeon).", "HSE06 single point, 4 runs (164 atoms): 412 to 609 s each on 16 vCPUs (AMD EPYC)."]}